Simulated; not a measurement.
{"formula": "La3InO6", "space_group": "Cmc2_1", "property": "point defect", "of": {"defect": "O vacancy", "site": ["O", "8b", 0.1594, 0.0135, 0.2732]}, "method": {"name": "DD-RSH-CAM supercell at one k-point, with the atoms held where r²SCAN left them after a search in PBEsol, and corrected for its size", "program": "VASP 6.6.1, with our DFT code for the band gap and the permittivities, and pydefect 0.10.1 for the correction", "known_error": "Seven anion vacancies' levels were 0.2 eV from measured ones on average."}, "notes": ["In our tests on nine oxides of Zn, Cd or main-group metals, DD-RSH-CAM's gap was always wider than the measured one, by 0.7 eV on average. So this gap may be too wide, and levels may lie nearer one edge or both than is given.", "The remaining notes are on the crystal's structure and ground state.", "The gap in r²SCAN is typically 20 to 30% too narrow, by our tests."], "caution": "Some of these results are doubtful; see the notes after them.", "structure": {"cell": {"a": 9.466, "b": 11.902, "c": 5.842}, "sites": [["La", "4a", 0, 0.1034, 0], ["La", "8b", 0.1958, 0.3934, 0.0432], ["In", "4a", 0, 0.314, 0.5678], ["O", "4a", 0, 0.2823, 0.2256], ["O", "4a", 0, 0.4681, 0.734], ["O", "8b", 0.1594, 0.0135, 0.2732], ["O", "8b", 0.1595, 0.2365, 0.7569]], "relaxed_in": "r²SCAN", "starting_structure": "a calculated one from the Alexandria database"}, "values": {"host_band_gap_eV": 5.44, "stable_charges": [2, 1, 0], "further_charges_may_be_stable": true, "transition_levels": [{"charges": "+2/+1", "above_valence_band_eV": 4.32, "below_conduction_band_eV": 1.12}, {"charges": "+1/0", "above_valence_band_eV": 4.61, "below_conduction_band_eV": 0.82}]}, "ground_state": {"method": "r²SCAN", "program": "our DFT code", "energy_above_hull_meV_per_atom": 29, "magnetic_order": "none"}, "notes_on_the_results": {"notes": ["Charges from +2 to 0 were calculated, in a supercell of 60 atoms whose images lie 9.6 Å apart. There, at one mean-value k-point, away from Γ, VASP relaxed eight defect structures with PBEsol, and then, with r²SCAN, the best at each charge that the defect held. A relaxation stops, often at its first step in the second functional, once it is predicted to gain under 4 meV more in the first or 8 meV in the second, and that gain is counted. One that runs out of steps may have up to 50 meV left. The size correction (after Kumagai and Oba) uses a static permittivity of 17.3 to 18.4 by axis. Of three sites it is on the one that is lowest at a charge of +2, by 0.36 and 0.46 eV in PBEsol. Its other charges were started only there, and on another site its levels may differ. Of the four sites that O has, only three were calculated.", "VASP then ran DD-RSH-CAM on three of the defect's structures and on the perfect cell, with the atoms held. Those are the states that were stable in r²SCAN or might become so, and the hybrid hasn't tested any other charge. The valence-band top is the perfect cell's highest level, moved by r²SCAN's step from its k-point to the true top, and the gap of 5.4 eV is DD-RSH-CAM's by our DFT code. DD-RSH-CAM's share of exact exchange falls from 100% at short range to 24% at long range, which is the inverse of the crystal's electronic permittivity, and is half way between at 0.3 Å.", "As the Fermi level rises through the gap, the defect's charge goes from +2 to +1, then 0. (+2/+1) lies 4.32 eV above the valence-band top and 1.12 eV below the conduction-band bottom. (+1/0) lies 4.61 eV above the valence-band top and 0.82 eV below the conduction-band bottom. No negative state was found to be stable in the gap.", "Counting from the valence-band top, the study from r²SCAN's energies, in HSE06's gap of 4.3 eV, has (+2/+1) at 3.45 eV; (+1/0) at 3.54 eV. That puts (+2/+1) 0.83 eV and (+1/0) 0.73 eV below HSE06's conduction-band bottom.", "At a charge of +2, its 4 nearest La (at first 2.37 to 2.44 Å away) move about 0.2 Å outwards. At a charge of +1, with one unpaired electron and 71% of the atoms' spin on four La, its 4 nearest La (at first 2.37 to 2.44 Å away) move about 0.1 Å outwards. At a charge of 0, its 4 nearest La (at first 2.37 to 2.44 Å away) move about 0.25 Å outwards.", "No run was made at a negative charge, since the search stops where PBEsol shows no level of the defect's own for more electrons, so such a state isn't ruled out."]}, "run_times": {"this_property": ["Our DFT code, r²SCAN DFPT permittivity and Born charges with their ground state (20 atoms, 32 k-points, further k-points of its own for the field's response): 21 s on 16 vCPUs (AMD EPYC).", "Our DFT code, RPA@r²SCAN dielectric matrix at one q-point with its ground state (20 atoms, 2 k-points, 1,373 empty bands, 150 eV screening cutoff): 35 s on 16 vCPUs (AMD EPYC).", "Our DFT code, DD-RSH-CAM single point (20 atoms, 16 k-points): 57 s on 16 vCPUs (Intel Xeon 6975P-C).", "Our DFT code, DD-RSH-CAM's screened stand-in single point with band energies (20 atoms, 16 k-points, bands at 2 k-points): 1.8 min on 16 vCPUs (Intel Xeon).", "Our DFT code, r²SCAN single point (20 atoms, 32 k-points): 20 s on 4 vCPUs (Intel Xeon Platinum 8488C).", "Our DFT code, HSE06 single point with band energies (20 atoms, 16 k-points, bands at 2 k-points): 47 s on 16 vCPUs (AMD EPYC 9R45).", "Our DFT code, r²SCAN single point with band energies (20 atoms, 54 k-points, bands at 4 k-points): 64 s on 4 vCPUs (AMD EPYC 7R43).", "Our DFT code, r²SCAN DFPT Γ-point phonons, permittivity and Born charges with their ground state (20 atoms, 32 k-points, further k-points of its own for the field's response): 1.7 min on 16 vCPUs (AMD EPYC).", "pydefect, finite-size charge corrections, 10 runs: 2 to 3 s each on 4 vCPUs, summing to 23 s.", "Its runs, timed or not, include those on the perfect crystal, and the semilocal search for the defect's structures."]}}